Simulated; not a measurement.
{"formula": "Fe3GaGe2", "space_group": "P6/mmm", "property": "surface energy and work function", "of": {"face": "(1 0 -1 1)", "terminations": ["Ge, with FeGa at 0.49 Å beneath it as cut", "2 Fe, with Ge at 0.98 Å beneath it as cut"]}, "method": {"name": "r²SCAN on a slab", "program": "dft", "known_error": "In our r²SCAN tests on four faces of Fe and Ni, work functions were 0.25 to 1.0 eV too low, and Fe's mean surface energy matched measurement; other magnets' are untested."}, "notes": ["The slab was started in the crystal's magnetic order, and no other was tried at the face.", "The surface stress is rough: in our test on one face of a metal, it went from 0.8 to 1.9 N/m with the mesh and the thickness.", "The moments are sizes, for each element's outermost atoms, however deep those lie. Each is within a sphere whose radius is about 0.4 of its atom's shortest bond, so a change in that bond at the face changes the value by that alone.", "The cut breaks 20.3 Fe–Ge (2.48 Å), 6.8 Fe–Fe (2.49 Å) and 6.8 Fe–Ga (2.49 Å) bonds per nm², for the two new faces together.", "The slab's two sides differ, so its energy and stress are their means, and any pair of numbers is in the order of the terminations.", "The slab is bare and stoichiometric. A learned potential (PET-OMat) chose its cut and starting positions, from which r²SCAN relaxed it, with its middle held. A reconstruction may have been missed, and no other thickness was tried.", "The remaining notes are on the crystal's structure and ground state.", "r²SCAN puts the magnetic metals Cr, Fe and Co too low in energy beside many of their compounds, so one that has been made can seem unstable, most of all where that element is among its competing phases.", "r²SCAN can give a metal moments that are too large, or that the real one lacks, and can choose the wrong order."], "structure": {"cell": {"a": 4.986, "c": 4.05}, "sites": [["Fe", "3f", 0.5, 0, 0], ["Ga", "1a", 0, 0, 0], ["Ge", "2d", "1/3", "2/3", 0.5]], "relaxed_in": "r²SCAN", "starting_structure": "a calculated one, made by putting other elements into a structure from the Materials Project or the Crystallography Open Database and relaxing it with the learned potential PET-OMat", "slab": {"atoms": 48, "thickness_A": 11.8, "surface_cell": {"a": 4.99, "b": 11.84, "gamma": 90.0}}}, "values": {"mean_surface_energy_J_per_m2": 1.8, "work_function_eV": [4.77, 3.9], "mean_tensile_surface_stress_averaged_over_directions_N_per_m": 1.0, "outer_atoms_move_out_from_slab_middle_A": [{"Ge": 0.09}, {"Fe": -0.11}], "moment_within_spheres_of_topmost_atoms_μB": [{"Fe": 2.53}, {"Fe": 2.82}], "their_moment_within_spheres_in_the_crystal_μB": [{"Fe": 2.24}, {"Fe": 2.24}]}, "ground_state": {"method": "r²SCAN", "program": "dft", "energy_above_hull_meV_per_atom": 1, "magnetic_order": "antiferromagnetic"}, "notes_on_the_results": {"notes": ["Another cut of this face gives 1.75 J/m²."]}, "run_times": {"this_property": ["The learned potential PET-OMat, first guess at the structure, which DFT may not use (12 atoms): 10 s on 4 vCPUs (AMD EPYC).", "The learned potential PET-OMat, screening and relaxations of candidate slabs, 3 runs (at most 96 atoms): from 42 s (1 face) to 2.3 min (12 faces) on 16 vCPUs, summing to 4.5 min.", "r²SCAN relaxation in a fixed cell (24 atoms, 64 k-points, spin-polarised, cell with vacuum, 4 steps): 5 s on one H100 GPU.", "r²SCAN relaxation in a fixed cell, 2 runs (40 k-points, spin-polarised, cell with vacuum): 88 s (36 atoms, 5 steps) and 2.3 min (48 atoms, 4 steps) on 16 vCPUs (AMD EPYC).", "r²SCAN single point, 3 runs (spin-polarised): from 19 s (12 atoms, 1,089 k-points) to 2.8 min (12 atoms, 1,232 k-points) on 4 vCPUs, summing to 5.0 min.", "r²SCAN single point, 2 runs (77 k-points, spin-polarised, cell with vacuum): 92 s (36 atoms) and 3.0 min (48 atoms) on 16 vCPUs (AMD EPYC).", "r²SCAN single point (24 atoms, 693 k-points, spin-polarised): 4 s on one H100 GPU.", "r²SCAN relaxation in a fixed cell, 3 runs (spin-polarised, cell with vacuum): from 1.9 min (36 atoms, 40 k-points, 5 steps) to 5.3 min (48 atoms, 32 k-points, 4 steps) on 16 vCPUs (Intel Xeon), summing to 11 min.", "r²SCAN single point, 4 runs (spin-polarised): from 27 s (12 atoms, 1,210 k-points) to 3.2 min (36 atoms, 77 k-points, cell with vacuum) on 16 vCPUs, summing to 10 min.", "Together these used 9.5 vCPU-hours and 9 s of an H100.", "These runs were for 6 cuts of its faces together."]}}